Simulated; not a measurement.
{"formula": "Ca3VPd12", "space_group": "P4/mmm", "property": "orbital make-up of the electronic states", "method": {"name": "r²SCAN, with Löwdin's projections of the states", "program": "our DFT code", "known_error": "In our tests on 61 crystals, our DFT code and VASP agreed within 0.05 eV on a centre and 1 point on a share nine times in ten, but another choice of orbitals often changes a share by 10 to 60% of itself, and typically moves a centre by 0.1 eV, or by 0.3 for an early metal's d and 0.7 for a metal's p."}, "notes": ["Our DFT code projects the states on free atoms' orbitals, made orthogonal by Löwdin's method, and our own script averages over energy, so counts and shares are approximate.", "A shell's centre is the mean energy of the middle 80% of its filled states, over all its element's atoms, and its marks are the means around their 10% and 90% points. Its count includes its share of the bonds, so a formally empty shell has one too.", "Energies are from the Fermi level, and states are counted down to −12 eV, or −17 for V 3d. A shell may have gaps between its marks, so its centre is a mean and needn't be a level. Weight in a distant band can pull a mark far out, and the centre too.", "Densities of states are of both spins, and are converged to about 5%, except beside narrow peaks and in dips. Those at the Fermi level are averaged over about 0.1 eV, so beside a steep edge they take in its tail.", "The rest of the states lies in shells that aren't named, such as most elements' outer s, or in no orbital, as between the atoms. Most metals' empty p shells aren't projected on, so their neighbours' counts and shares take in part of that weight.", "The empty d shell of Ca is projected on for the shares, and not for the counts.", "The d shell of Ca is wide enough to take in part of the neighbours' states, so its weight at the Fermi level can be too high.", "The remaining notes are on the crystal's structure and ground state.", "r²SCAN can give a metal moments that are too large, or that the real one lacks, and can choose the wrong order."], "structure": {"cell": {"a": 4.026, "c": 16.217}, "sites": [["Ca", "1a", 0, 0, 0], ["Ca", "2g", 0, 0, 0.2565], ["V", "1b", 0, 0, 0.5], ["Pd", "1c", 0.5, 0.5, 0], ["Pd", "1d", 0.5, 0.5, 0.5], ["Pd", "2h", 0.5, 0.5, 0.2587], ["Pd", "4i", 0, 0.5, 0.1292], ["Pd", "4i", 0, 0.5, 0.3891]], "relaxed_in": "r²SCAN", "starting_structure": "a calculated one from the Alexandria database"}, "values": {"filled_shells": {"V 3d": {"electrons_per_atom": 3.6, "centre_eV": -2.04, "lower_mark_eV": -4.5, "upper_mark_eV": -0.2}, "Pd 4d": {"electrons_per_atom": 9.5, "centre_eV": -2.45, "lower_mark_eV": -4.1, "upper_mark_eV": -0.8}}, "states_at_the_fermi_level_per_eV_per_atom": 0.64, "mean_states_per_eV_per_atom_in_ranges_from_the_fermi_level": {"−1.5 to 0 eV": 1.33, "−0.3 to 0 eV": 1.0, "0 to 0.3 eV": 0.51, "0 to 1.5 eV": 0.38}, "shares_at_the_fermi_level_percent": {"Pd 4d": 69, "V 3d": 13, "Ca 3d": 4, "the rest": 14}, "states_at_the_fermi_level_per_eV_per_atom_of_its_element": {"Ca 3d": 0.13, "V 3d": 1.35, "Pd 4d": 0.59}}, "ground_state": {"method": "r²SCAN", "program": "our DFT code", "energy_above_hull_meV_per_atom": 36, "magnetic_order": "antiferromagnetic"}, "notes_on_the_results": {"notes": ["Within 1.5 eV of the Fermi level the density of states, per eV and atom and averaged over about 0.1 eV, is highest (2.59) at the lower end of that range. Within 1.5 eV of the Fermi level it is lowest (0.21) at +1.40 eV."]}, "run_times": {"this_property": ["Our DFT code, r²SCAN single point with density of states, 2 runs (32 atoms, 108 k-points, 576-point k-mesh for the density of states, spin-polarised): 7.6 to 10 min each on 16 vCPUs (Intel Xeon).", "Of these, the runs added for the analysis of the shells (methods run: r²SCAN) used 2.0 vCPU-hours.", "Of these, the runs added for the analysis of the Fermi level (methods run: r²SCAN) used 2.7 vCPU-hours.", "A calculation may also rest on runs that weren't added for it."]}}